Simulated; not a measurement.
{"title": "H• breaking the last Si–O back bond of (*O)SiF₃, from the O side, on amorphous SiO₂ with 4.1 OH per nm² (after 2 HF), at site 1", "sort": "a radical's attack on the last back bond", "process": "chemical etching, by neutral molecules or atoms in a vacuum, with no ions, light or solvent", "equation": "(*O)SiF₃ + H(g) → *OH + SiF₃(g)", "notation": "A star marks an atom that is bound to the rest of the solid, a dot a dangling bond, and (g) one molecule or atom in the gas.", "surface": "amorphous SiO₂ with 4.1 OH per nm². On the reacting Si atom, F took the place of OH. The surface had already been through (*O)₃SiF + HF(g) → (*O)₂SiF₂ + *OH. Then came (*O)₂SiF₂ + HF(g) → (*O)SiF₃ + *OH. Each earlier step gave the lowest such product that a search found, whatever its barrier. The values are those of this slab's site 1 alone, and a glass's other sites can differ widely, even with the same formula.", "molecules": ["H, hydrogen atom"], "series": [{"series": "A radical breaks one of a surface atom's bonds (the etchant: H; the surface: amorphous SiO₂ with 4.1 OH per nm²; the site: 1; the bond: to *O (a back bond); the atom's end groups: F₃; the atom's bonds to the solid: 1; the earlier steps: 2 × HF)", "what_changes": "the atom that the radical attacks", "here": "its neighbour"}, {"series": "A radical breaks one of a surface atom's bonds (the etchant: H; the atom's end groups: F₃; the atom's bonds to the solid: 1; the atom that the radical attacks: its neighbour; the earlier steps: 2 × HF; the kind of bond: one to the solid)", "what_changes": "the surface and its site", "here": "amorphous SiO₂ with 4.1 OH per nm²; site 1; (*O)SiF₃; bond to *O (a back bond)"}, {"series": "A radical breaks one of a surface atom's bonds (the etchant: H; the surface: amorphous SiO₂ with 4.1 OH per nm²; the site: 1; the atom's end groups at first: F; the atom that the radical attacks: its neighbour; the kind of bond: one to the solid; the earlier steps' gas: HF)", "what_changes": "the number of earlier steps on that atom", "here": "2, (*O)SiF₃, bond to *O (a back bond)"}], "method": {"slab": "The slab was cut from a glass that the learned potential PET-MAD-S 1.6 quenched from the melt, and that r²SCAN+rVV10 relaxed to zero stress. Its lower part is held, and the cut bonds there are capped with H or OH. That potential chose which silanols to condense, and annealed the top, and r²SCAN+rVV10 then chose among several forms. For this record DFT relaxed all but the 34 held atoms of the slab's 104 (Si₂₉H₁₃O₅₉F₃), in a periodic cell of 12.05 by 12.04 Å at 91° (1.45 nm²) that is 25 Å high. The cell's sides and the held atoms' places were set beforehand, with our DFT code, another plane-wave PAW code.", "dft": "Plane-wave PAW DFT in VASP 6.6.1, with a cutoff of 500 eV, the Γ point alone, Gaussian smearing of 0.01 eV and a dipole correction. Each gas is one molecule in a box, at the same cutoff. The PAW datasets are VASP's F_GW_new, H_GW, O_GW_new and Si, whose projectors are applied in real space on slabs. Structures were converged on r²SCAN+rVV10's own forces, to 0.03 eV/Å unless a doubt says otherwise, by our optimiser, in which a learned potential only chooses the next point. Each energy is then a single point from a fresh start, with its total moment held at a whole number. Where a closed shell on a slab had orbitals that polarise easily, or a narrow gap, a start with opposed moments was tried too, and a triplet if that won, if the gap was narrow or, in r²SCAN+rVV10, if one atom had filled and empty levels close together. A molecule with a small gap was tried at other total moments. Other methods began from r²SCAN+rVV10's moments, and on a slab kept an open shell's total. The lowest state is given, and that search can miss a lower one. The values in HSE06-D3(BJ), rev-vdW-DF2 and RPBE are such single points on r²SCAN+rVV10's structures, and not those methods' own minima or saddles. RPBE has no dispersion term, so can put a state that dispersion binds, as it does a large adsorbed molecule, far too high. Short launches in RPBE start each run, seed its spins, and print the charges of r²SCAN+rVV10's orbitals, which they then hold still. Their energies and forces, of which VASP can warn, aren't used. HSE06's exact exchange is on VASP's coarser grid (PRECFOCK = Fast), which by an estimate puts about 1% of such cases off by 0.02 to 0.05 eV, or over 10% of a small value.", "search": "Paths were searched with the potential PET-MAD (PET-MAD-S 1.6, learned from r²SCAN without spin), with D3(BJ) added. From 1 choice of reacting atoms it relaxed 128 poses with the bonds half made, tried to climb from 26 of them to saddles, and drove the bonds from 42 other starts, and found 0 paths. 2 of the lowest paths were then tried in DFT. A path, or another reaction altogether, may exist. Beside those counts, a second search from 40 new starts, with another learned potential, offered DFT two further paths. Paths that begin after some other reaction were refused. The lowest product was also sought by a second search, from new starts. In a further try DFT led the etchant to the bond along 5 open lines, which PET-MAD had helped to choose. On a line, one of the etchant's atoms was held near points 0.2 Å apart while the rest relaxed roughly, and was then let go. Saddles were sought freely from the humps of any line that ended as asked. Of 5 starts, none gave the step's new bonds with no other change, and none took the etchant to another atom or bond.", "zero_point_terms": "They are harmonic, from the vibrations of 7 atoms at and around the reacting bonds, with all the others held. DFT's are from central differences of 0.03 Å, which soften the turning of an X–H, so that a free H₂'s or HF's reads up to about 200i cm⁻¹. "}, "known_errors": ["For five abstractions of H from silanes and germane by H or Br atoms in the gas, whose measured activation energies are 0.03 to 0.22 eV, r²SCAN+rVV10 and HSE06-D3(BJ) gave no barrier, and CCSD(T) on r²SCAN+rVV10's paths was 67% too low, so all missed our mark. The highest step of one atom's removal didn't predict the measured activation energies of eight whole etches of Si and SiO₂, and missed our mark. Three of those, all by halogens or their atoms, had a stage for which no path to a stable product was found, and the other five were off by 0.8 eV on average (about 80%). These checks, and any counts of repeated searches, are from calculations in our DFT code, another code. The quickest 26 of 28 steps that were searched afresh in both codes had the same sort of outcome, though in one a search found only a part of the path. Their r²SCAN+rVV10 barriers and other energies differed by a mean 0.018 eV (under 2%), and by at most 0.05 eV but for two reaction energies (0.13 and 0.28 eV), whose searches probably found different products. The other 2 weren't compared.", "In a random 44 steps with a whole barrier, a harder search from another seed moved that by a mean 0.04 eV (3%), and lowered no highest saddle by over 0.05 eV, but in two it found only a barrier 0.3 or 0.5 eV (5 or 48%) higher. Of eight with a partial or stray path, it lowered one by 1.05 eV (75% of those barriers' mean). Of 11 with no barrier, it gave a saddle in one. ", "Energies are electronic ones, extrapolated to no smearing, with no zero-point, thermal or entropy terms and no spin–orbit coupling. They hold for this slab and coverage, and the slab's size wasn't varied for this case.", "A surface that earlier steps prepared may not be in its lowest form. ", "So the lack of a path doesn't show that this step is hard."], "doubts": ["Semilocal DFT spreads an unpaired electron too widely, which usually lowers a radical's barriers, and can remove them.", "This is one patch of 1.5 nm² of one glass, whose sites differ from each other and from other patches'. It has strained small rings, and hollows about 5 Å deep."], "reacting_bonds": {"mechanism_searched": "The radical binds to O, and the bond parts. An attack on the bond's other atom is another step.", "where_the_product's_search_began": "directly", "bonds_to_form": ["O78–H105"], "bonds_to_break": ["Si74–O78"]}, "outcome": "No path for this step was found, so the barrier is unknown. The search ended thus: “The path has a hump, at which no saddle was found.” The product is the lowest that a separate search with the potential found, relaxed by DFT.", "values": [{"quantity": "barrier", "definition": "No path was found.", "eV": null}, {"quantity": "adsorption energy", "definition": "The energy of the adsorbed complex less that of the reactants apart. It's negative where the gas binds, before it reacts. Only places near the reacting sites were searched.", "eV": {"r²SCAN+rVV10": -0.09, "HSE06-D3(BJ)": -0.04, "rev-vdW-DF2": -0.08, "RPBE": 0.09}, "agreement": "The slab's 3 methods with dispersion agree on the sign, and span 0.05 eV. RPBE, without dispersion, has the opposite sign to r²SCAN+rVV10.", "zero_point_term_to_add_eV": {"r²SCAN+rVV10": 0.04}}, {"quantity": "reaction energy", "definition": "The energy of the products apart less that of the reactants apart. It's negative where the step releases energy.", "eV": {"r²SCAN+rVV10": 0.82, "HSE06-D3(BJ)": 0.8, "rev-vdW-DF2": 0.49, "RPBE": 0.17}, "agreement": "The slab's 3 methods with dispersion agree on the sign, and span 0.33 eV, or 40% of r²SCAN+rVV10's value. RPBE, without dispersion, has the same sign as r²SCAN+rVV10.", "zero_point_term_to_add_eV": {"r²SCAN+rVV10": 0.21}}], "states": {"about": "All of these are r²SCAN+rVV10's, unless a key names another method. An atom's number is its place in the cell, and a bonded neighbour is any atom within about 1.3 times the sum of the covalent radii, which at a saddle can be a mere contact. Energies count from the surface before the step, with any arriving gas far away. Stiff vibrations are the harmonic ones above 1300 cm⁻¹, of the atoms around the reacting bonds alone. An atom's moment is that within its Voronoi cell. A slab's gap and edges are those of the whole thin slab at its k-points, surface states and underside included, so they aren't the material's own. Where a molecule has no bound empty level, its LUMO is a state of its box. The dipole is the whole cell's, and is positive where its positive end is on top. Bader's charges are from VASP's smooth valence density, in basins that critic2 found, and in tests lay up to 0.23 e from those of our DFT code (about 6% of Si's, and 10% of H's). ", "in_order": [{"state": "the surface before the step", "is": "a minimum", "lengths_Å": {"Si74–O78": 1.6}, "bonded_neighbours_Å": {"Si74": "F100 1.56, F103 1.57, F101 1.57, O78 1.60", "O78": "Si74 1.60, Si71 1.63"}, "bader_charges_e": {"Si74": 3.29, "O78": -1.62}, "gap_eV": {"r²SCAN+rVV10": 6.43, "HSE06-D3(BJ)": 7.53}, "band_edges_from_the_vacuum_eV": {"r²SCAN+rVV10": {"highest_filled": -8.19, "lowest_empty": -1.76}, "HSE06-D3(BJ)": {"highest_filled": -9.13, "lowest_empty": -1.6}}, "dipole_e_Å": -0.34, "angles_deg": {"Si74–O78–Si71": 142}}, {"state": "the arriving gas", "is": "an atom of H", "bonded_neighbours_Å": {"H105": "none"}, "bader_charges_e": {"H105": 0.0}, "moments_muB": {"molecule": 1.0, "H105": 1.0}}, {"state": "the adsorbed complex", "is": "a minimum off the path, the lowest that was found with the gas whole, which may lie at another site", "energy_eV": -0.09, "lengths_Å": {"H105–H91": 2.28, "H105–O70": 2.78}, "bonded_neighbours_Å": {"O70": "Si79 1.60, Si72 1.62", "H91": "O90 0.97", "H105": "none"}, "bader_charges_e": {"O70": -1.63, "H91": 0.68, "H105": 0.01}, "moments_muB": {"cell": 1.0, "H105": 0.93}, "gap_eV": {"r²SCAN+rVV10": 4.93, "HSE06-D3(BJ)": 6.67}, "dipole_e_Å": -0.35}, {"state": "the surface after the step", "is": "a minimum", "lengths_Å": {"O78–H105": 0.98}, "stiff_vibrations_per_cm": [3521], "bonded_neighbours_Å": {"O78": "H105 0.98, Si71 1.62", "H105": "O78 0.98"}, "bader_charges_e": {"O78": -1.51, "H105": 0.7}, "gap_eV": {"r²SCAN+rVV10": 6.45, "HSE06-D3(BJ)": 7.56}, "band_edges_from_the_vacuum_eV": {"r²SCAN+rVV10": {"highest_filled": -7.99, "lowest_empty": -1.54}, "HSE06-D3(BJ)": {"highest_filled": -8.95, "lowest_empty": -1.39}}, "dipole_e_Å": -0.18}, {"state": "the leaving gas", "is": "a molecule of SiF₃", "bonded_neighbours_Å": {"Si74": "F101 1.58, F103 1.58, F100 1.58"}, "bader_charges_e": {"Si74": 2.51}, "moments_muB": {"molecule": 1.0, "Si74": 0.77}, "homo_lumo_gap_eV": {"r²SCAN+rVV10": 3.09, "HSE06-D3(BJ)": 3.75}}]}, "structures": {"about": "Positions in Å of the reacting groups and the atoms that hold them, with the vacuum along +z. The minima and saddles are r²SCAN+rVV10's. The slab is periodic in its plane, so two bonded atoms may be printed a cell apart.", "the surface before the step": "Si71 10.76 0.31 14.54; Si74 8.89 0.85 16.90; O78 9.52 0.17 15.60; F100 7.76 -0.04 17.51; F101 10.02 0.99 17.99; F103 8.35 2.31 16.64", "the surface after the step": "Si71 10.62 0.26 14.55; O78 9.32 0.07 15.50; H105 8.50 0.58 15.34"}, "run_times": ["r²SCAN+rVV10 relaxation in VASP, with the learned potential PET-MAD choosing the steps, 2 runs (100 atoms): 433 to 585 s each on 16 vCPUs (AMD EPYC).", "r²SCAN+rVV10 single point in VASP, after a rough start in RPBE, 15 runs (100 to 105 atoms): 195 to 738 s each on 32 vCPUs (AMD EPYC, Intel Xeon).", "search for the lowest product with the learned potential PET-MAD and D3(BJ), 3 runs (102 to 105 atoms): 387 to 700 s each on 16 vCPUs (AMD EPYC, Intel Xeon).", "r²SCAN+rVV10 relaxation of a molecule in VASP, with the learned potential PET-MAD choosing the steps, 4 runs (1 to 4 atoms): 103 to 772 s each on 8 vCPUs (AMD EPYC, Intel Xeon).", "r²SCAN+rVV10 single point of a molecule in VASP, after a rough start in RPBE, 4 runs (1 to 4 atoms): 94 to 513 s each on 8 vCPUs (AMD EPYC, Intel Xeon).", "r²SCAN+rVV10 relaxation in VASP, with the learned potential PET-MAD choosing the steps, 13 runs (101 to 105 atoms): 293 to 1,593 s each on 32 vCPUs (AMD EPYC, Intel Xeon).", "relaxations with the learned potential PET-MAD and D3(BJ) (104 atoms): 685 s on 8 vCPUs (Intel Xeon).", "search for the step's paths with the learned potential PET-MAD and D3(BJ) (105 atoms): 8,114 s on 16 vCPUs (AMD EPYC).", "starts for a second search with the learned potential PET-MAD and D3(BJ) (105 atoms): 667 s on 8 vCPUs (AMD EPYC).", "searches for saddles and their ends with a learned potential, and not DFT (105 atoms): 96 s on one shared H100.", "single points on a second search's paths with the learned potential PET-MAD and D3(BJ) (105 atoms): 269 s on 4 vCPUs (AMD EPYC).", "r²SCAN+rVV10 search for saddles and their ends in VASP, with the learned potential PET-MAD choosing the steps (105 atoms): 51,610 s on 32 vCPUs (AMD EPYC).", "first guesses at the step's saddles with the learned potential PET-MAD and D3(BJ) (105 atoms): 512 s on 16 vCPUs (AMD EPYC).", "relaxations with a learned potential, and not DFT (101 atoms): 61 s on one shared H100.", "checks of the proposed structures with the learned potential PET-MAD and D3(BJ) (105 atoms): 58 s on 8 vCPUs (Intel Xeon).", "rev-vdW-DF2 single point of a molecule in VASP, after a rough start in RPBE, 2 runs (1 to 4 atoms): 72 to 278 s each on 8 vCPUs (AMD EPYC).", "RPBE single point of a molecule in VASP, after a rough start in RPBE, 2 runs (1 to 4 atoms): 32 to 124 s each on 8 vCPUs (AMD EPYC, Intel Xeon).", "HSE06-D3(BJ) single point of a molecule in VASP, after a rough start in RPBE, 2 runs (1 to 4 atoms): 55 to 286 s each on 8 vCPUs (AMD EPYC).", "rev-vdW-DF2 single point in VASP, after a rough start in RPBE, 3 runs (101 to 105 atoms): 167 to 249 s each on 16 vCPUs (AMD EPYC).", "RPBE single point in VASP, after a rough start in RPBE, 3 runs (101 to 105 atoms): 93 to 227 s each on 16 vCPUs (AMD EPYC).", "HSE06-D3(BJ) single point in VASP, after a rough start in RPBE, 3 runs (101 to 105 atoms): 320 to 515 s each on 32 vCPUs (AMD EPYC, Intel Xeon).", "r²SCAN+rVV10 force constants by finite differences in VASP, 3 runs (101 to 105 atoms): 1,165 to 5,726 s each on 32 vCPUs (AMD EPYC, Intel Xeon).", "r²SCAN+rVV10 force constants by finite differences in VASP, 2 runs (1 to 4 atoms): 307 to 1,974 s each on 8 vCPUs (AMD EPYC).", "search for open lines to the bond with the learned potential PET-MAD and D3(BJ) (105 atoms): 551 s on 16 vCPUs (Intel Xeon).", "r²SCAN+rVV10 search for a direct attack in VASP, with the learned potential PET-MAD choosing the steps, 5 runs (105 atoms): 3,210 to 8,235 s each on 32 vCPUs (AMD EPYC, Intel Xeon)."]}